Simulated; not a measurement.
{"formula": "CsLiI2", "space_group": "Cmc2_1", "property": "Bader charges", "method": {"name": "r²SCAN+rVV10, with Bader's analysis of the density", "program": "our DFT code", "known_error": "In our tests on over 100 crystals, our DFT code's and VASP's mean charges of an element differed by 0.01 e in the median, and by about 0.3 e at most, in perchlorates, where our DFT code's match a calculation with all the electrons."}, "notes": ["A Bader charge is not an oxidation state: in a salt it's usually smaller, and in an alloy it also counts how the atoms share the space.", "Our own script averages the atoms' charges, and gives any maximum of the density on a bond between two like atoms of a non-metal or metalloid to those atoms.", "The values leave out spin–orbit coupling.", "The remaining notes are on the crystal's structure and ground state.", "The gap of a halide in r²SCAN+rVV10 is typically 25 to 35% too narrow, by our tests.", "With spin–orbit coupling a gap in r²SCAN+rVV10 is usually too narrow, so it needn't be nearer the real one than the gap without."], "values": {"mean_charges_e": {"Cs": 0.82, "Li": 0.89, "I": -0.85}, "mean_basin_volumes_Å3": {"Cs": 40.0, "Li": 4.1, "I": 56.8}}, "structure": {"cell": {"a": 4.597, "b": 20.407, "c": 13.454}, "sites": [["Cs", "4a", 0, 0.012, 0], ["Cs", "4a", 0, 0.1562, 0.2798], ["Li", "4a", 0, 0.2229, 0.9802], ["Li", "4a", 0, 0.3718, 0.2147], ["I", "4a", 0, 0.1898, 0.7828], ["I", "4a", 0, 0.3373, 0.549], ["I", "4a", 0, 0.3559, 0.0093], ["I", "4a", 0, 0.5018, 0.2578]], "relaxed_in": "r²SCAN+rVV10", "starting_structure": "a calculated one from the Materials Project"}, "ground_state": {"method": "r²SCAN+rVV10", "program": "our DFT code", "energy_above_hull_meV_per_atom": 4, "magnetic_order": "none"}, "run_times": {"this_property": ["Our DFT code, r²SCAN+rVV10 single point with Bader charges (16 atoms, 81 k-points): 32 s on 16 vCPUs (Intel Xeon)."]}}